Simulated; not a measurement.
{"formula": "C4H3KO4", "space_group": "Pbcm", "property": "lattice thermal conductivity", "of": {"temperature_K": 300}, "method": {"name": "harmonic phonons by finite displacements in r²SCAN+rVV10", "program": "Our DFT code for the forces and phonopy 4.13 for the interpolation, with our own scripts for the force constants and sums", "known_error": "In our tests of r²SCAN, 11 of 136 crystals with a measured structure had an imaginary mode, and in 7 crystals whose lowest mode was at 20i to 73i cm⁻¹, VASP's lay within 9 cm⁻¹ of it."}, "notes": ["Wavevectors q are in the reciprocal axes of the conventional cell.", "The remaining notes are on the crystal's structure and ground state.", "The gap in r²SCAN+rVV10 is typically 20 to 30% too narrow, by our tests."], "caution": "Some of these results are doubtful; see the notes after them.", "structure": {"cell": {"a": 4.429, "b": 7.643, "c": 15.886}, "sites": [["K", "4c", 0.2408, 0.25, 0], ["H", "4d", 0.0002, 0.7077, 0.25], ["H", "8e", 0.4145, 0.5697, 0.6765], ["C", "8e", 0.2177, 0.6027, 0.1474], ["C", "8e", 0.4155, 0.5088, 0.2079], ["O", "8e", 0.0079, 0.7058, 0.1746], ["O", "8e", 0.2643, 0.5802, 0.0711]], "relaxed_in": "r²SCAN+rVV10", "starting_structure": "a measured one from the Crystallography Open Database"}, "values": {"conductivity_W_per_m_K": null}, "ground_state": {"method": "r²SCAN+rVV10", "program": "our DFT code", "energy_above_hull_meV_per_atom": 183, "magnetic_order": "none"}, "notes_on_the_results": {"notes": ["No conductivity was calculated, since the Boltzmann equation needs every phonon to be real.", "There are imaginary modes at 8 of the 8 wavevectors that were calculated. The lowest calculated mode is 342i cm⁻¹ at q = (1/2, 0, 0). It has 70% of its kinetic energy on H, 16% on C and 12% on O. H moves furthest. So the crystal would distort at 0 K, unless zero-point motion prevents it. Heat can make such a structure stable, which harmonic phonons can't show."]}, "run_times": {"this_property": ["Our DFT code, r²SCAN+rVV10 single point, 170 runs: from 10 s (48 atoms, 48 k-points) to 51 s (96 atoms, 24 k-points) on 16 vCPUs, summing to 81 min.", "Our DFT code, r²SCAN DFPT permittivity and Born charges with their ground state (48 atoms, 16 k-points, further k-points of its own for the field's response): 25 s on 16 vCPUs (AMD EPYC).", "phonopy, phonon spectrum and thermal properties from given force constants (48 atoms): 12 s on 4 vCPUs (AMD EPYC).", "phonopy, phonon density of states from given force constants (48 atoms): 4 s on 4 vCPUs (AMD EPYC).", "Together these used 22 vCPU-hours."]}}